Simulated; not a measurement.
{"formula": "RbAm(CO3)2", "space_group": "C2/c", "property": "refractive index and optical absorption", "method": {"name": "r²SCAN by independent particles, moved to HSE06's gap, without excitons, local fields, phonons or spin–orbit coupling", "program": "dft", "known_error": "We have no test on magnets, and in our tests on 54 other crystals with direct gaps over 1.2 eV, it missed the refractive index measured below the gap by 3% on average."}, "notes": ["Spin–orbit coupling, which is left out, splits a partly filled f shell, and may change the gap and this spectrum markedly.", "The onsets share the error of HSE06's gap. We have no test on such magnets, and in our tests on four magnetic dioxides of actinides HSE06 missed the measured gap by 0.3 eV on average.", "Coordinates of k are in the reciprocal axes of the conventional cell.", "The remaining notes are on the crystal's structure and ground state.", "Nearly all the compounds of Am from which the hull is built are copies of like elements' compounds, so a missing competing phase is likelier than usual.", "A partly filled 5f shell has several states in r²SCAN, and a calculation can end in one that is up to 0.1 eV per atom above the lowest, with another gap and another ranking of the magnetic orders. In our tests against measurement, r²SCAN bound trivalent americium too weakly, by about 0.8 eV for each Am atom, and tetravalent by 0.4. So it can make americium divalent where it really isn't.", "The ground state's moments on americium are the spins alone, without the orbital moments that spin–orbit coupling brings. In trivalent americium, the usual kind, the orbital moment cancels the spin, so americium may really have no moment.", "r²SCAN puts the filled 5f levels of americium too high and the empty ones too low, so the real gap may be much wider than r²SCAN's, as it was by 1.5 to 2 eV in our tests of three dioxides.", "The ground state's two gaps alone don't show whether spin–orbit coupling has inverted the bands.", "With spin–orbit coupling a gap in r²SCAN is usually too narrow, unless the bands are inverted, so it needn't be nearer the real one than the gap without.", "r²SCAN can choose the wrong magnetic order, or give one to a crystal that really has none."], "caution": "The crystal's structure or ground state is in some doubt; see the notes after the results.", "structure": {"cell": {"a": 8.91, "b": 9.721, "c": 7.132, "beta": 111.84}, "sites": [["Rb", "4e", 0, 0.1243, 0.25], ["Am", "4e", 0, 0.6019, 0.25], ["C", "8f", 0.2327, 0.3849, 0.2593], ["O", "8f", 0.0901, 0.3881, 0.1123], ["O", "8f", 0.1725, 0.2157, 0.7215], ["O", "8f", 0.2332, 0.0141, 0.6169]], "relaxed_in": "r²SCAN", "starting_structure": "a guess, made by putting other elements into another crystal's structure, with its cell estimated from like compounds, by learned potentials and a fit to DFT's volumes"}, "values": {"refractive_index_at_long_wavelengths": 1.66, "electronic_permittivity": 2.75, "refractive_index_at_589_nm": 1.68, "refractive_index_at_589_nm_by_polarisation": {"at 19° from c": 1.61, "at 40° from a": 1.72, "along b": 1.72}, "birefringence_at_long_wavelengths": 0.104, "birefringence_at_589_nm": 0.115, "abbe_number": 33, "onset_of_direct_absorption_at_1_per_μm_eV": 3.38, "onset_above_band_gap_eV": 0.12, "onset_of_direct_absorption_at_10_per_μm_eV": 3.44, "direct_absorption_at_589_nm_per_μm": 0, "efficiency_of_an_ideal_solar_cell_0.5_μm_thick_by_direct_absorption_percent": 1.6}, "ground_state": {"method": "r²SCAN", "program": "dft", "energy_above_hull_meV_per_atom": 0, "magnetic_order": "ferromagnetic", "kind_of_order_is_decided_in_this_method": false}, "notes_on_the_results": {"notes": ["Every transition is moved up by 2.65 eV, which makes the least direct gap 3.34 eV, as in HSE06. The band gap in HSE06 is 3.27 eV, and without phonons nothing is absorbed between the two.", "The transition across r²SCAN's least direct gap, at the zone-boundary point k = (0, 1, 0), is forbidden or nearly so: its Kane energy 2|p|²/m is under 0.01 eV. No transition at that point up to 3.0 eV higher has a mean Kane energy of 1 eV. But absorption is strong just above that gap, so the transition across the least direct gap doesn't describe the edge.", "The polarisations' onsets lie close together: their spread, from where one reaches 1 per μm to where all do, is 0.07 eV.", "Up to 10 eV, the mean ε₂, smoothed by 0.1 eV, has 5 peaks, of which the lowest in energy and the most prominent are 0.73 at 3.5 eV, 0.15 at 4.4 eV, 0.45 at 5.7 eV and 0.85 at 6.9 eV.", "The shift exceeds the gap that it corrects, so the strength of the absorption near the edge is uncertain. Where that absorption is strong, the index is uncertain too, even at long wavelengths. In a magnet one shift for all transitions is crude, and those within an ion's own shell, which colour many such crystals, are missing. Local fields, which are strong in a molecule or a molecular ion, would lower the index most along its bonds, and can halve the birefringence, though they hardly changed a carbonate's. With Am, spin–orbit coupling could lower the edge by anything from almost nothing to about 1.2 eV, and no value from this spectrum is corrected for that. If p, d or f levels of Am form a band edge, spin–orbit coupling mixes them, which can brighten a weak or forbidden transition, though not one that parity forbids. r²SCAN misplaces the f levels of Am, so the transitions from or to them are unreliable.", "The remaining notes are on the crystal's structure and ground state.", "The magnetic order is undecided, since the lowest states are too close to rank with confidence.", "The gap depends on the order: in r²SCAN and on the same k-points, another state, with opposed spins and no net moment, has a gap that is 0.07 eV wider."]}, "run_times": {"this_property": ["HSE06 single point with band energies, 2 runs (20 atoms, 45 k-points, bands at 5 k-points, spin-polarised): 8.5 to 11 min each on 16 vCPUs (Intel Xeon).", "PBEsol+U single point, 2 runs (20 atoms, 12 k-points, spin-polarised): 25 to 26 s each on 4 vCPUs (Intel Xeon).", "PBEsol+U search for the lowest filling of the orbitals (20 atoms, 12 k-points, spin-polarised, light settings): 1.9 min on 4 vCPUs (Intel Xeon).", "r²SCAN single point with independent-particle optics, 2 runs (20 atoms, 144 k-points, spin-polarised): 84 s (1 k-point for the optics, 51 empty bands) and 12 min (86 empty bands, k·p interpolation between the k-points) on 16 vCPUs (Intel Xeon).", "Together these used 8.9 vCPU-hours."]}}